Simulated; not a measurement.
{"formula": "CdZnSe2", "space_group": "R3m", "property": "point defect", "of": {"defect": "Co on Zn's site"}, "method": {"name": "HSE06 supercell at one k-point, with the atoms held where r²SCAN+rVV10 left them after a search in PBEsol, and corrected for its size", "program": "VASP 6.6.1, with our DFT code for the band gap and the permittivities, and pydefect 0.10.1 for the correction", "known_error": "Twelve levels of V to Ni in five semiconductors, none an oxide or halide, lay 0.2 eV too near the valence band on average and up to 0.75."}, "notes": ["Charges from +3 to −1 were calculated, in a supercell of 48 atoms whose images lie 11.0 Å apart. There, at one mean-value k-point, away from Γ, VASP relaxed 25 defect structures with PBEsol, and then, with r²SCAN+rVV10, the best at each charge that the defect held. A relaxation stops, often at its first step in the second functional, once it is predicted to gain under 4 meV more in the first or 8 meV in the second, and that gain is counted. One that runs out of steps may have up to 50 meV left. The size correction (after Kumagai and Oba) uses a static permittivity of 9.6 to 10.0 by axis.", "Where Co has a partly filled d or f shell, its levels are less sure, since its structures and spins come from semilocal functionals, and a hybrid too can misplace such a shell.", "Only the nearest neighbours are listed, so longer bonds may be left out.", "The remaining notes are on the crystal's structure and ground state.", "The gap in r²SCAN+rVV10 is typically 20 to 30% too narrow, by our tests."], "structure": {"cell": {"a": 4.135, "c": 20.51}, "sites": [["Cd", "3a", 0, 0, 0], ["Zn", "3a", 0, 0, 0.4974], ["Se", "3a", 0, 0, 0.1282], ["Se", "3a", 0, 0, 0.6161]], "relaxed_in": "r²SCAN+rVV10", "starting_structure": "a calculated one from the Materials Project"}, "values": {"host_band_gap_eV": 1.73, "stable_charges": [0], "transition_levels": []}, "ground_state": {"method": "r²SCAN+rVV10", "program": "our DFT code", "energy_above_hull_meV_per_atom": 27, "magnetic_order": "none"}, "notes_on_the_results": {"notes": ["VASP then ran HSE06 on two of the defect's structures and on the perfect cell, with the atoms held. Those are the states that were stable in r²SCAN or might become so, with any other spin that lay lowest in PBEsol but that neither of the two could hold, and the hybrid hasn't tested any other charge. The valence-band top is the perfect cell's highest level, moved by r²SCAN's step from its k-point to the true top, and the gap of 1.7 eV is HSE06's by our DFT code.", "The defect is neutral at every Fermi level, with no level found in the gap. No positive state was found to be stable in the gap. No negative state was found to be stable in the gap (though the crossing (0/−1) lies only 0.47 eV inside the conduction band).", "Counting from the valence-band top, the study from r²SCAN+rVV10's energies, in the same gap, has no level in the gap.", "At a charge of 0, with three unpaired electrons and 93% of the atoms' spin on one Co, it has 4 Se at 2.39 to 2.47 Å, where Zn had 4 Se at 2.43 to 2.50 Å.", "The remaining notes are on the crystal's structure and ground state.", "Another structure of this formula, one built by analogy in space group I-42d, lies 23 meV per atom below the crystal."]}, "run_times": {"this_property": ["Our DFT code, r²SCAN single point, 2 runs (4 atoms): 5 s (108 k-points) and 7 s (392 k-points) on 4 vCPUs (AMD EPYC).", "Our DFT code, r²SCAN single point with band energies, 2 runs (4 atoms, 108 k-points): 4 s (bands at 3 k-points) and 7 s (bands at 68 k-points) on 4 vCPUs (AMD EPYC).", "Our DFT code, HSE06 single point (4 atoms, 196 k-points): 29 s on 16 vCPUs (Intel Xeon).", "Our DFT code, r²SCAN single point with band energies (4 atoms, 196 k-points, bands at 4 k-points): 8 s on 4 vCPUs (Intel Xeon).", "Our DFT code, r²SCAN DFPT Γ-point phonons, permittivity and Born charges with their ground state (4 atoms, 256 k-points, 864-point k-mesh for the density and further k-points of its own for the field's response): 17 s on 16 vCPUs (AMD EPYC).", "pydefect, finite-size charge corrections, 28 runs: 2 to 3 s each on 4 vCPUs (AMD EPYC), summing to 63 s.", "Its runs, timed or not, include those on the perfect crystal, and the semilocal search for the defect's structures."]}}